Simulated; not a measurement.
{"title": "Diffusion of Au through Ni₂Al₃, by Ni vacancies", "series": ["Au in intermetallic compounds, on a host atom's site", "Guests in Ni₂Al₃, on the Ni site"], "method": "Plane-wave PAW DFT in our DFT code, in a neutral periodic cell of the ideal crystal, of fixed size, at 0 K, with no zero-point energy or spin–orbit coupling. The learned potential PET-MAD-S 1.6 proposed starting structures, and gives none of the values. r²SCAN relaxed them with quicker settings: a 2×2×2 k-mesh, a smearing of 0.2 eV, coarser grids, larger cores for a host's late metals, and plane waves that fade out around 390 eV. r²SCAN's energies are single points at those structures, on a 6×6×6 mesh (interpolated from a coarser one) with that cutoff at 510 eV and a search for lower electronic and magnetic states, and are extrapolated from a smearing of 0.1 eV to none. PBEsol, RPBE and optB86b-vdW gave single points on the coarse mesh, with spin only where r²SCAN has moments and with those structures stretched to each one's own lattice, and take r²SCAN's correction for the mesh.", "search": "The potential found 26 forms and tried 51 paths between them. r²SCAN then made 17 relaxations, screened the saddles that could matter by single points, and made 9 climbing-image elastic bands, from bent starts. No saddle's vibrations were calculated. The search allows one vacancy, within 5.8 Å of the guest, and at most one host atom on a wrong site, so it leaves out clusters of vacancies. This is diffusion through the perfect lattice, while in a real film grain boundaries are often much faster.", "definitions": "The migration barrier is the highest saddle of the lowest path found on which the guest can travel without end, over the defect's lowest form. The pair has to travel as a whole, so the vacancy must also get round the guest, or leave it and come back. A binding energy is positive where the two attract. The activation energies are the highest saddle over the lone guest on its site, with and without the cost of making the vacancy, and hold at low temperature while few guests are paired. But where a vacancy costs less than the binding energy, most guests on these sites are paired in equilibrium, so the one with equilibrium vacancies counts from the pair, and equals the migration barrier. Clusters aren't allowed for. A guest that prefers another sort of site has to pay that difference too. A removed host atom goes to a reservoir at either of two limits. Each is where the host meets that pure element (face-centred cubic Ni; face-centred cubic Al) or, if that comes first, where the other element's vacancies cost nothing. Each method has its own limits, which are named as in r²SCAN. These are outer bounds, which ignore antisites, the host's other compounds and any that the guest would form. A relaxation volume is by how much the defect would swell the crystal at a fixed shape (which the bulk modulus also assumes), and directions are on the conventional cell's three axes.", "known_errors": "Against measurements, the main method's activation energies with equilibrium vacancies, taken at a pure element's chemical potential or midway between the two and not at these records' narrower limits, were 51% off on average (2.25 eV, and at worst 101% too high, for Mo in MoSi₂) for 10 cases in TiC, ZrC, NbC, NiAl, MoSi₂, TiSi₂, CoSi₂ and TiN, and 9 were too high. That misses our mark for the values. The other functionals erred alike. The cell's size and the search's limits explain a part. The rest, which wasn't tested, is probably that real samples are off stoichiometry, and diffuse by clusters of defects or along boundaries. So diffusion in a real film may be many decades faster. The barrier wasn't checked apart from the other terms. In tests, a final mesh 1.6 times as dense moved 9 barriers by 0.01 eV on average (0.4% of their size, and 0.03 eV at most), and 21 vacancies' formation energies by 0.03 eV on average (1.4% of their size, and 0.13 eV at most). Cells of twice the size moved 14 barriers by 0.09 eV on average (3.0% of their size, and 0.39 eV at most), and 12 vacancies' formation energies by 0.07 eV on average (2.3% of their size, and 0.29 eV at most). VASP in our DFT code's place moved 7 barriers by 0.01 eV on average (0.3% of their size, and 0.02 eV at most), and 4 vacancies' formation energies by 0.01 eV on average (0.3% of their size, and 0.02 eV at most). The search can miss a lower path or form. Of 53 routes that a test searched again, twice as hard and with other potentials, 4 ended with a saddle or a resting form over 0.1 eV lower, and 2 with one that much higher, by up to 23% of the barrier. Binding energies are less sure in proportion. The denser mesh moved 7 of them by 0.03 eV on average (9% of their size, and 0.06 eV at most), and the larger cells moved 10 by 0.04 eV (10%, and 0.14 eV at most).", "doubts": ["Some of these results are doubtful; see the notes after them."], "host": {"name": "Ni₂Al₃", "structure": "Ni₂Al₃ type", "space_group": "P-3m1 (164)", "r²SCAN lattice constants, Å": [4.005, 4.005, 4.869], "r²SCAN bulk modulus, GPa": 145, "supercell": "90 sites, at least 11.96 Å from their images", "formation energy, eV per atom": {"r²SCAN": -0.64, "PBEsol": -0.62, "RPBE": -0.6, "optB86b-vdW": -0.62}, "r²SCAN mean Bader charges, e": {"Ni": -2.75, "Al": 1.83}, "r²SCAN chemical potentials, in eV from the pure elements'": {"Ni-rich": {"Ni": 0.0, "Al": -1.06}, "Al-rich": {"Ni": -1.6, "Al": 0.0}}}, "values": {"migration barrier, eV": {"r²SCAN": 2.93, "PBEsol": 2.73, "RPBE": 2.54, "optB86b-vdW": 2.65}, "vacancy's formation energy, eV": {"against pure Ni": {"r²SCAN": 2.1, "PBEsol": 2.05, "RPBE": 1.93, "optB86b-vdW": 1.96}, "Ni-rich": {"r²SCAN": 2.1, "PBEsol": 2.05, "RPBE": 1.93, "optB86b-vdW": 1.96}, "Al-rich": {"r²SCAN": 0.5, "PBEsol": 0.5, "RPBE": 0.44, "optB86b-vdW": 0.42}}, "activation energy with equilibrium vacancies, eV": {"Ni-rich": {"r²SCAN": 4.89, "PBEsol": 4.65, "RPBE": 4.34, "optB86b-vdW": 4.47}, "Al-rich": {"r²SCAN": 3.29, "PBEsol": 3.09, "RPBE": 2.85, "optB86b-vdW": 2.93}}, "binding energy of the lowest pair, eV": {"r²SCAN": 0.14, "PBEsol": 0.13, "RPBE": 0.13, "optB86b-vdW": 0.14}, "activation energy at a fixed concentration of vacancies, eV": {"r²SCAN": 2.79, "PBEsol": 2.6, "RPBE": 2.41, "optB86b-vdW": 2.51}, "r²SCAN binding energy of a pair 5.77 Å apart, partly with the quicker settings, eV": -0.01, "the path's highest hop that moves the guest": {"in which": "the guest moves 2.75 Å", "its top over the lowest pair, eV": {"r²SCAN": 2.55, "PBEsol": 2.47, "RPBE": 2.2, "optB86b-vdW": 2.33}}, "directions": "That barrier is for travel along [0 0 1] or any equivalent. A vacancy that goes further than 5.8 Å from the guest wasn't tried, and might open more directions at that barrier.", "migration barrier in all three dimensions (an upper bound), eV": {"r²SCAN": 3.0, "PBEsol": 2.88, "RPBE": 2.66, "optB86b-vdW": 2.77}, "agreement": "r²SCAN, PBEsol, RPBE and optB86b-vdW put the migration barrier from 2.54 to 2.93 eV, a spread of 13% of r²SCAN's value."}, "rates": {"about": "Each is log₁₀ of a rate in s⁻¹, as ν exp(−E/kT) with that functional's energy. ν is 5.1 THz, the frequency in a sine-shaped well of the limiting hop's r²SCAN height, length and mass. That leaves out the entropy and the number of equivalent hops, which can add two or more decades, and an error of 0.1 eV is 0.75 decades at 400 °C.", "one pair's passages over the highest saddle": {"100 °C": {"r²SCAN": -26.8, "PBEsol": -24.2, "RPBE": -21.6, "optB86b-vdW": -23.0}, "400 °C": {"r²SCAN": -9.2, "PBEsol": -7.8, "RPBE": -6.3, "optB86b-vdW": -7.1}, "800 °C": {"r²SCAN": -1.0, "PBEsol": -0.1, "RPBE": 0.8, "optB86b-vdW": 0.3}}}, "the lowest form, in r²SCAN": {"form": "The guest is on a site of Ni, 0.12 Å from its centre. Empty site: Ni (4.7 Å from the guest).", "guest's nearest atoms' distances, Å": {"Al": [2.55, 2.57, 2.57, 2.57, 2.6, 2.6, 2.6, 2.61], "Ni": [2.8, 2.8, 2.8]}, "guest's Bader charge, e": -2.94, "guest's Bader volume, Å³": 29.6, "guest's moment, μB": 0.0, "relaxation volume, Å³": 7.1, "atoms around the guest (x y z from it, Å)": "Al 0.00 0.00 2.55; Al 2.07 1.20 -0.93; Al -2.07 1.20 -0.93; Al 0.00 -2.39 -0.93; Al -2.10 -1.21 0.92; Al 0.00 2.43 0.92; Al 2.10 -1.21 0.92; Al 0.00 0.00 -2.61; Ni 0.00 2.33 -1.55; Ni 2.02 -1.16 -1.55; Ni -2.02 -1.17 -1.55"}, "the highest saddle, in r²SCAN": {"on a hop in which": "an atom of Ni moves 2.93 Å", "that atom's nearest atoms' distances, Å": {"Al": [2.24, 2.26, 2.28, 2.35], "Ni": [2.79, 2.82, 2.84, 2.88]}, "guest's nearest atoms' distances, Å": {"Al": [2.49, 2.51, 2.55, 2.56, 2.57, 2.58, 2.62, 2.65], "Ni": [2.75, 2.78, 2.79]}, "guest's moment, μB": 0.0, "relaxation volume, Å³": 10.8, "atoms around the guest (x y z from it, Å)": "Al -0.11 0.03 2.49; Al 1.85 -1.28 1.12; Al 2.11 1.13 -0.89; Al -2.09 1.18 -0.88; Al -0.03 -2.42 -0.87; Al -0.01 -0.03 -2.58; Al -0.04 2.43 0.96; Al -2.14 -1.25 0.95; Ni -0.02 2.30 -1.50; Ni 2.00 -1.21 -1.50; Ni -2.03 -1.17 -1.51"}, "path": {"about": "Energies here are r²SCAN's with the quicker settings, over form A, which is the lowest with the final ones. These hops can be repeated without end, and each round advances the guest by 4.87 Å along [0 0 1] on average.", "forms": {"A": {"energy, eV": 0.0, "form": "The guest is on a site of Ni, 0.12 Å from its centre. Empty site: Ni (4.7 Å from the guest)."}, "B": {"energy, eV": 0.05, "form": "The guest is on a site of Ni, 0.06 Å from its centre. Empty site: Ni (2.7 Å from the guest)."}, "C": {"energy, eV": 0.16, "form": "The guest is on a site of Ni, 0.09 Å from its centre. Empty site: Ni (4.0 Å from the guest)."}, "D": {"energy, eV": 1.09, "form": "The guest is on a site of Ni, 0.12 Å from its centre. Empty or shared sites: Ni (4.0 Å from the guest), Ni (4.0 Å from the guest). An atom of Ni (4.9 Å from the guest) lies off the sites, 2.4 Å from an atom of Al."}, "E": {"energy, eV": 0.16, "form": "The guest is on a site of Ni, 0.11 Å from its centre. Empty site: Ni (4.0 Å from the guest)."}, "F": {"energy, eV": 1.26, "form": "The guest lies off the sites, 2.39 Å from the nearest. Empty sites: Ni (2.9 Å from the guest), Ni (2.9 Å from the guest)."}}, "hops": [{"from": "B", "to": "C", "in which": "an atom of Ni moves 2.76 Å", "top, eV": 2.81}, {"from": "C", "to": "D", "in which": "an atom of Ni moves 2.93 Å", "top, eV": 2.77}, {"from": "D", "to": "E", "in which": "an atom of Ni moves 2.93 Å", "top, eV": 2.9}, {"from": "E", "to": "F", "in which": "the guest moves 2.79 Å", "top, eV": 2.1}, {"from": "F", "to": "E", "in which": "the guest moves 2.79 Å", "top, eV": 2.1}, {"from": "E", "to": "D", "in which": "an atom of Ni moves 2.93 Å", "top, eV": 2.9}, {"from": "D", "to": "C", "in which": "an atom of Ni moves 2.93 Å", "top, eV": 2.77}, {"from": "C", "to": "B", "in which": "an atom of Ni moves 2.76 Å", "top, eV": 2.81}, {"from": "B", "to": "B", "in which": "the guest moves 2.75 Å", "top, eV": 2.54}]}, "notes_on_the_results": {"doubts": ["With the highest saddle the whole cell distorts (its far half by 0.12 Å), so that energy may depend much on the cell's size.", "A host atom's hop limits the path, and atoms can take wrong sites well under its top. Cycles with two host atoms on wrong sites weren't tried, so the barrier is an upper bound."]}, "run_times": ["r²SCAN relaxation of the perfect supercell, in our DFT code (90 atoms): 26 s on 16 vCPUs (AMD EPYC).", "r²SCAN single points at the full cutoff, on the fine mesh with a search for lower electronic states, and on the coarse mesh, in our DFT code, 11 runs (89 to 90 atoms): 25 to 31 s each on one H100.", "single points in PBEsol, RPBE, optB86b-vdW, in our DFT code, 4 runs (89 to 90 atoms): 9 to 45 s each on one H100.", "relaxations of a reference crystal or molecule in each functional, in our DFT code, 8 runs (1 to 5 atoms): 6 to 34 s each on 8 vCPUs (AMD EPYC, Intel Xeon).", "a search for forms and paths with the learned potential PET-MAD-S 1.6, which only proposes structures (89 atoms): 595 s on 8 vCPUs (AMD EPYC).", "a stretch of the search for the lowest path, which is many r²SCAN relaxations and elastic bands, in our DFT code (89 atoms): 108 s on one H100.", "a search for single sites' forms with the learned potential PET-MAD-S 1.6, which only proposes structures, 2 runs (89 to 90 atoms): 80 to 301 s each on 4 vCPUs (AMD EPYC).", "r²SCAN relaxations of one site, in our DFT code, 2 runs (89 to 90 atoms): 29 to 50 s each on 8 vCPUs (AMD EPYC)."]}